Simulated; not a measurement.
{"formula": "C5H16Cl2O9P2Zn", "space_group": "P-1", "property": "refractive index and optical absorption", "method": {"name": "r²SCAN+rVV10 by independent particles, moved to HSE06's gap, without excitons, local fields, phonons or spin–orbit coupling", "program": "dft", "known_error": "In our tests on 54 crystals with direct gaps over 1.2 eV, it missed the refractive index measured below the gap by 3% on average, while Abbe numbers were about a quarter too high, and absorption near the edge was often only half the measured."}, "notes": ["Local fields would lower the index and the absorption most for light polarised perpendicular to its chains.", "The onsets share the error of HSE06's gap. In our tests on 19 crystals other than halides to which it gave over 6 eV, HSE06 missed the measured gap, mostly an edge of absorption, by 0.65 eV on average, and was usually too narrow.", "Coordinates of k are in the reciprocal axes of the conventional cell.", "The remaining notes are on the crystal's structure and ground state.", "The gap in r²SCAN+rVV10 is typically 20 to 30% too narrow, by our tests."], "values": {"refractive_index_at_long_wavelengths": 1.6, "electronic_permittivity": 2.56, "refractive_index_at_589_nm": 1.61, "refractive_index_at_589_nm_by_polarisation": {"at 38° from b": 1.58, "at 28° from c": 1.61, "at 39° from a": 1.65}, "birefringence_at_long_wavelengths": 0.073, "birefringence_at_589_nm": 0.077, "abbe_number": 63, "onset_of_direct_absorption_at_1_per_μm_eV": 6.54, "onset_above_band_gap_eV": 0.29, "onset_of_direct_absorption_at_10_per_μm_eV": 7.24, "direct_absorption_at_589_nm_per_μm": 0, "efficiency_of_an_ideal_solar_cell_0.5_μm_thick_by_direct_absorption_percent": 0.0}, "structure": {"cell": {"a": 7.259, "b": 8.28, "c": 11.624, "alpha": 95.6, "beta": 98.31, "gamma": 92.41}, "sites": [["Zn", "1a", 0, 0, 0], ["Zn", "1e", 0.5, 0.5, 0], ["H", "2i", 0.0118, 0.3092, 0.1524], ["H", "2i", 0.0593, 0.2509, 0.3593], ["H", "2i", 0.0811, 0.4612, 0.4071], ["H", "2i", 0.1536, 0.5899, 0.7723], ["H", "2i", 0.2529, 0.3703, 0.3314], ["H", "2i", 0.2376, 0.6787, 0.4989], ["H", "2i", 0.3128, 0.0174, 0.1461], ["H", "2i", 0.2972, 0.5545, 0.1685], ["H", "2i", 0.3279, 0.1737, 0.0871], ["H", "2i", 0.3312, 0.7807, 0.9295], ["H", "2i", 0.3668, 0.9666, 0.5398], ["H", "2i", 0.4136, 0.6199, 0.6072], ["H", "2i", 0.477, 0.6674, 0.1922], ["H", "2i", 0.4783, 0.8049, 0.0411], ["H", "2i", 0.4736, 0.6928, 0.4778], ["H", "2i", 0.462, 0.0919, 0.3486], ["C", "2i", 0.0056, 0.599, 0.7773], ["C", "2i", 0.1041, 0.3698, 0.3373], ["C", "2i", 0.1097, 0.1784, 0.7404], ["C", "2i", 0.3798, 0.7064, 0.5432], ["C", "2i", 0.3989, 0.8777, 0.6022], ["P", "2i", 0.0611, 0.3159, 0.8687], ["P", "2i", 0.2715, 0.0231, 0.789], ["O", "2i", 0.0576, 0.7832, 0.0659], ["O", "2i", 0.0676, 0.556, 0.1902], ["O", "2i", 0.1835, 0.9451, 0.8806], ["O", "2i", 0.2384, 0.105, 0.1183], ["O", "2i", 0.2414, 0.3939, 0.9308], ["O", "2i", 0.2638, 0.8883, 0.6825], ["O", "2i", 0.4314, 0.5556, 0.1659], ["O", "2i", 0.4505, 0.7418, 0.9632], ["O", "2i", 0.4635, 0.105, 0.8212], ["Cl", "2i", 0.107, 0.9186, 0.3312], ["Cl", "2i", 0.2096, 0.2915, 0.6383]], "relaxed_in": "r²SCAN+rVV10", "starting_structure": "a measured one from the Crystallography Open Database"}, "ground_state": {"method": "r²SCAN+rVV10", "program": "dft", "energy_above_hull_meV_per_atom": 146, "magnetic_order": "none"}, "notes_on_the_results": {"notes": ["Every transition is moved up by 1.21 eV, which makes the least direct gap 6.30 eV, as in HSE06. The band gap in HSE06 is 6.26 eV, and without phonons nothing is absorbed between the two.", "The transition across r²SCAN+rVV10's least direct gap, at a point near k = (0.43, 0.32, −0.42), is weak: its Kane energy 2|p|²/m is 0.01 eV, as a mean over polarisations. The first transition at that point whose mean Kane energy is 1 eV or more lies 1.88 eV higher.", "The polarisations' onsets lie close together: their spread, from where one reaches 1 per μm to where all do, is 0.06 eV.", "Up to 13 eV, the mean ε₂, smoothed by 0.1 eV, has peaks of 0.65 at 7.4 eV, 1.5 at 8.1 eV and 3.6 at 11.8 eV."]}, "run_times": {"this_property": ["HSE06 single point with band energies (70 atoms, 12 k-points, bands at 9 k-points): 38 s on 32 vCPUs (AMD EPYC).", "r²SCAN+rVV10 single point with independent-particle optics (70 atoms, 24 k-points, 293 bands, k·p interpolation between the k-points): 60 s on 16 vCPUs (AMD EPYC).", "r²SCAN+rVV10 single point with independent-particle optics (70 atoms, 24 k-points, 1 k-point for the optics, 113 empty bands): 50 s on 16 vCPUs (AMD EPYC).", "Together these used 50 vCPU-minutes."]}}